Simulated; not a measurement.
{"formula": "CuAlTe2", "space_group": "I-42d", "property": "point defect", "of": {"defect": "Te on Al's site"}, "method": {"name": "r²SCAN+rVV10 supercell at one k-point, searched from several starting structures in PBEsol, corrected for its size, and set against HSE06's band edges", "program": "VASP 6.6.1, with our DFT code for the band edges and the permittivity, and pydefect 0.10.1 for the correction", "known_error": "This sort of defect wasn't checked systematically, but donors' levels deeper than 0.1 eV were 0.4 eV from measured ones on average, and anion vacancies' 0.6 eV; formation energies were 0.5 eV off for Schottky and Frenkel pairs, nearly all in halides, and a like calculation of neutral oxygen vacancies was 0.8 eV off."}, "notes": ["Charges from +3 to −3 were calculated, in a supercell of 48 atoms whose images lie 11.2 Å apart. There, at one mean-value k-point, away from Γ, VASP relaxed 25 defect structures with PBEsol, and then, with r²SCAN+rVV10, the best at each charge that the defect held. A relaxation stops, often at its first step in the second functional, once it is predicted to gain under 4 meV more in the first or 8 meV in the second, and that gain is counted. One that runs out of steps may have up to 50 meV left. The size correction (after Kumagai and Oba) uses a static permittivity of 9.9 to 10.3 by axis.", "Only the nearest neighbours are listed, so longer bonds may be left out.", "The remaining notes are on the crystal's structure and ground state.", "r²SCAN+rVV10 puts Cu's and Ag's filled d levels too high, so such a compound's gap is typically 0.6 to 1.1 eV too narrow, and can close.", "With spin–orbit coupling a gap in r²SCAN+rVV10 is usually too narrow, so it needn't be nearer the real one than the gap without."], "caution": "Some of these results are doubtful; see the notes after them.", "values": {"host_band_gap_eV": 2.26, "stable_charges": [1, 0, -1, -2, -3], "transition_levels": [{"charges": "+1/0", "above_valence_band_eV": 0.54, "below_conduction_band_eV": 1.73}, {"charges": "0/-1", "above_valence_band_eV": 1.0, "below_conduction_band_eV": 1.26}, {"charges": "-1/-2", "above_valence_band_eV": 1.48, "below_conduction_band_eV": 0.79}, {"charges": "-2/-3", "above_valence_band_eV": 1.79, "below_conduction_band_eV": 0.47}], "formation_energy_with_fermi_level_at_valence_band_top_eV": {"+1": 1.04, "0": 1.58, "-1": 2.58, "-2": 4.06, "-3": 5.85}, "formation_energy_with_fermi_level_in_mid_gap_eV": 1.45, "growth_for_these_energies": {"favours_the_defect": "most", "chemical_potentials_from_elements_at_0_K_eV": {"Te": 0.0, "Al": -1.45}, "in_equilibrium_with": ["elemental Te", "solid CuTe from the Materials Project"]}, "opposite_growth": {"chemical_potentials_from_elements_at_0_K_eV": {"Te": -0.45, "Al": -0.65}, "in_equilibrium_with": ["solid CuAl₅Te₈ (structure by analogy)", "solid Cu₃Al from the Materials Project"], "adds_to_formation_energy_eV": 1.26}, "unpaired_electrons": {"+1": 0, "0": 1, "-1": 0, "-2": 1, "-3": 0}, "capture_of_a_carrier": {"charge_before": 0, "captures": "electron", "zero_phonon_line_eV": 1.26, "relaxation_energy_eV": 0.19, "mean_phonon_energy_meV": 21, "huang_rhys_factor": null, "classical_barrier_to_nonradiative_capture_eV": 1.46, "emission_peak_if_radiative_eV": 1.06, "emission_width_at_300_K_eV": 0.24}}, "structure": {"cell": {"a": 6.014, "c": 11.955}, "sites": [["Cu", "4a", 0, 0, 0], ["Al", "4b", 0, 0, 0.5], ["Te", "8d", 0.2408, 0.25, 0.125]], "relaxed_in": "r²SCAN+rVV10", "starting_structure": "a calculated one from the Materials Project"}, "ground_state": {"method": "r²SCAN+rVV10", "program": "our DFT code", "energy_above_hull_meV_per_atom": 0, "magnetic_order": "none"}, "notes_on_the_results": {"notes": ["Aligned by the mean electrostatic potential, HSE06's valence-band top lies 0.48 eV below r²SCAN+rVV10's, and its conduction-band bottom 0.07 eV above r²SCAN+rVV10's, whose gap is 1.71 eV with the supercell's settings. These values leave out spin–orbit coupling, which narrows the ground state's gap by 0.16 eV. Unless it is said below, a deep level stays put while those edges move, so its depth changes by that edge's shift.", "At a charge of +1, it has 4 Te at 2.94 Å, where Al had 4 Te at 2.63 Å. At a charge of 0, with one unpaired electron and 61% of the atoms' spin on two Te, it has 4 Te at 2.89 to 3.38 Å, where Al had 4 Te at 2.63 Å, and lies 0.8 Å off the site. At a charge of −1, it has 3 Te at 2.85 to 2.96 Å and 1 Al at 3.04 Å, where Al had 4 Te at 2.63 Å, and lies 1.1 Å off the site. At a charge of −2, with one unpaired electron and 53% of the atoms' spin on two Te, it has 1 Al at 2.78 Å, 3 Te at 2.82 to 3.36 Å and 1 Cu at 3.37 Å, where Al had 4 Te at 2.63 Å, and lies 1.4 Å off the site, and one Te atom has moved 1.1 Å away from the defect's site. At a charge of −3, it has 1 Al at 2.69 Å and 2 Te at 2.84 to 2.91 Å, where Al had 4 Te at 2.63 Å, and lies 1.5 Å off the site, and one Te atom has moved 1.0 Å away from the defect's site.", "At a charge of 0 the defect can capture an electron from the conduction-band bottom, which frees 1.26 eV. The atoms then move, by 18.5 amu^½ Å in mass-weighted distance, and give 0.19 eV to phonons, so the emission peaks at 1.06 eV. Of that relaxation, 0.05 eV is the correction for the cell's size, mostly for the ions' polarisation beyond it. The motion and its forces are only those within the cell. By the forces that set off that motion, the phonons' mean energy is 21 meV, and so the Huang–Rhys factor is 9.3. That makes the band 0.15 eV wide at half its height in the cold, and 0.24 eV at 300 K. The two states' parabolas cross 1.5 eV up, which is the classical barrier to capture without light. Any error in HSE06's gap passes into these energies. Stiff modes rule the phonons' mean energy, and far softer ones the atoms' motion, so that Huang–Rhys factor can't be trusted. In our tests in GaN, this method's emission peaks were 0.15 to 0.9 eV too low.", "With the Fermi level less than 0.31 eV below the conduction-band bottom its energy is below zero, so it would form until it had pushed the Fermi level back."]}, "run_times": {"this_property": ["Our DFT code, r²SCAN single point, 2 runs (8 atoms): 8 s (75 k-points) and 12 s (200 k-points) on 4 vCPUs (AMD EPYC).", "Our DFT code, r²SCAN single point with band energies, 3 runs (8 atoms): from 6 s (5×5×5 k-mesh, bands at 4 k-points) to 10 s (75 k-points, bands at 49 k-points) on 4 vCPUs (AMD EPYC), summing to 23 s.", "Our DFT code, HSE06 single point with band energies (8 atoms, 75 k-points, bands at 4 k-points): 73 s on 16 vCPUs (AMD EPYC).", "Our DFT code, r²SCAN DFPT Γ-point phonons, permittivity and Born charges with their ground state (8 atoms, 75 k-points, 7×7×7 k-mesh for the density and further k-points of its own for the field's response): 46 s on 16 vCPUs (AMD EPYC).", "pydefect, finite-size charge corrections, 33 runs: 2 to 4 s each on 4 vCPUs, summing to 82 s.", "Its runs, timed or not, include those on the perfect crystal, and any on an element, but not those behind its hull of competing phases."]}}